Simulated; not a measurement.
{"title": "F* + H* → HF(g), at two top atoms that face each other across a trough (Si–F and Ge–H) on otherwise H-covered Si(110)", "sort": "recombinative desorption", "process": "epitaxy on Si from the vapour, or its doping, pretreatment or contamination", "equation": "F* + H* → HF(g)", "surface": "H-covered Si(110): unreconstructed. Each dangling bond bears H, except at the reacting site. The site is two top atoms that face each other across a trough (Si and Ge), of which the first bears F and the second H. In the equation, * marks a group on the surface.", "series": [{"series": "recombinative desorption, as the reaction changes (crystal: Si; face: (110); cover of the other sites: H; site: two top atoms that face each other across a trough; site's atoms: Si and Ge)", "what_changes": "the reaction", "here": "F* + H* → HF(g), at two top atoms that face each other across a trough (Si–F and Ge–H)"}, {"series": "recombinative desorption, as the site changes (reaction: F* + H* → HF(g); crystal: Si; face: (110); cover of the other sites: H; site's atoms: Si and Ge)", "what_changes": "the site", "here": "at two top atoms that face each other across a trough (Si–F and Ge–H)"}, {"series": "recombinative desorption, as the site's atoms change (reaction: F* + H* → HF(g); crystal: Si; face: (110); cover of the other sites: H; site: two top atoms that face each other across a trough)", "what_changes": "the site's atoms", "here": "at two top atoms that face each other across a trough (Si–F and Ge–H)"}], "method": {"slab": "The slab has 5 atomic layers, and was built at the bulk's r²SCAN+rVV10 lattice constants. Its lowest layer is held, as is the underside's ending of H. The top's reconstruction and cover were chosen, and weren't tested against others. For this record DFT relaxed all but the 24 held atoms of the slab's 84 (GeSi₅₉H₂₃F), in a periodic cell of 11.53 by 10.87 Å at 90° (1.25 nm²) that is 25 Å high.", "dft": "Plane-wave PAW DFT in our DFT code, with a cutoff of 570 eV (around which the plane waves fade out), a 2×2 mesh of k-points shifted from Γ by 0.5 and 0.5 of a step, Gaussian smearing of 0.02 eV and a dipole correction. Each gas is one molecule in a box, at the same cutoff. Structures were converged on r²SCAN+rVV10's own forces, to 0.03 eV/Å unless a doubt says otherwise, by our optimiser, in which a learned potential only chooses the next point. Each energy is then a single point with a search for lower electronic states, magnetic ones included. The values in HSE06-D3(BJ), rev-vdW-DF2 and RPBE are such single points on r²SCAN+rVV10's structures, and not those methods' own minima or saddles. RPBE has no dispersion term, so can put a state that dispersion binds, as it does a large adsorbed molecule, far too high.", "search": "Paths were searched with the potential PET-MAD (PET-MAD-S 1.6, learned from r²SCAN without spin), with D3(BJ) added. From 1 choice of reacting atoms it relaxed 95 poses with the bonds half made, tried to climb from 2 of them to saddles, and drove the bonds from 10 other starts, and found 10 paths, repeats included. 2 of the lowest paths were then tried in DFT. The record gives one that runs downhill from the gas if there is one, and otherwise the lowest, preferring those without side reactions. Each saddle has a negative curvature in DFT, and was followed down on both sides. A lower path, or another reaction altogether, may exist.", "clusters": "A value “on a cluster” is the slab's in HSE06-D3(BJ), plus the named method's less HSE06-D3(BJ)'s on H17FGeSi7, which is cut from each structure around the reacting atoms, with H on its 12 cut bonds. A gas is its own cluster. Those runs are our DFT code's, all-electron and scalar-relativistic, with the functionals in x2c-TZVPPall with added diffuse functions, and with no counterpoise correction. CCSD(T) is on restricted Hartree–Fock orbitals, with a frozen core and frozen natural orbitals, in x2c-TZVPPall, and MP2 adds the step to x2c-QZVPPall with diffuse functions, without extrapolating. Whatever the cluster leaves out, such as most of a molecule's binding by dispersion, stays the hybrid's. As a test of the cut, the change from r²SCAN+rVV10 to HSE06-D3(BJ) in the barrier differs by 0.02 eV between cluster and slab, or 1% of that value.", "zero_point_terms": "They are harmonic, from the vibrations of 14 atoms at and around the reacting bonds, with all the others held. Each is for r²SCAN+rVV10's own states, and needn't suit a method whose value is between others."}, "known_errors": ["This sort of step missed our check against measurements. Against 6 measured barriers to the desorption of H₂ from Si, Ge and diamond, and of HCl and HBr from Ge, with zero-point terms added and the lowest of our mechanisms for each, r²SCAN+rVV10 was off by 0.33 eV on average (15% of their mean size), and too high in 4. On the same structures the error was 0.34 eV (15%) in HSE06-D3(BJ), 0.43 eV (19%) in rev-vdW-DF2, 0.49 eV (21%) in RPBE. Of 8 differences over 0.3 eV between those cases, r²SCAN+rVV10 had the right sign in 8, and was off by 0.63 eV (39%) on average. Most of the references rest on desorption peaks with an assumed prefactor, and are uncertain by about 15%. The largest misses, on diamond, are each for one mechanism. ", "In 94 random steps of this kind, a second search with two to four times the tries found a path more than 0.1 eV lower, or one with no barrier, in 6, where barriers averaged 1.0 eV. Six slower ones hadn't ended, and neither search can find a mechanism that wasn't among its routes.", "On our structures, mostly of non-metals, VASP's single points repeated 133 of r²SCAN+rVV10's barriers to 0.008 eV on average (1% of their mean size), and 159 reaction energies to 0.012 eV (1%). A finer k-mesh moved such values by under 0.01 eV on average (under 1%), and by 0.17 eV at most.", "Energies are electronic ones, extrapolated to no smearing, with no zero-point, thermal or entropy terms and no spin–orbit coupling. They hold for this slab and coverage, and the slab's size wasn't varied for this case."], "doubts": ["Some of these results are doubtful; see the notes after them."], "reacting_bonds": {"site_and_mechanism": "the two groups join and leave", "bonds_to_form": ["F83–H84"], "bonds_to_break": ["Ge8–H84"], "bonds_free_to_break_or_stay": ["Si5–F83"]}, "outcome": "One saddle was found on the path. The path's largest rise is from the surface before the step to the products apart.", "values": [{"quantity": "barrier", "definition": "The energy of the saddle less that of the surface before the step.", "eV": {"r²SCAN+rVV10": 2.83, "CCSD(T) on a cluster": 3.0, "HSE06-D3(BJ)": 2.78, "rev-vdW-DF2": 2.54, "RPBE": 2.58, "ωB97M-V on a cluster": 2.89}, "agreement": "The slab's 3 methods with dispersion span 0.29 eV, or 10% of r²SCAN+rVV10's value.", "zero_point_term_to_add_eV": {"r²SCAN+rVV10": 0.0}}, {"quantity": "reverse barrier", "definition": "The energy of the saddle less that of the path's end.", "eV": {"r²SCAN+rVV10": 0.01, "CCSD(T) on a cluster": 0.0, "HSE06-D3(BJ)": 0.0, "rev-vdW-DF2": 0.02, "RPBE": 0.01, "ωB97M-V on a cluster": 0.01}, "agreement": "The slab's 3 methods with dispersion span 0.02 eV.", "zero_point_term_to_add_eV": {"r²SCAN+rVV10": -0.01}}, {"quantity": "largest rise", "definition": "Each method's own largest rise from one state to a later one, between the reactants and the products, among the states that it calculated. In r²SCAN+rVV10 it's from the surface before the step to the products apart.", "eV": {"r²SCAN+rVV10": 3.04, "CCSD(T) on a cluster": null, "HSE06-D3(BJ)": 2.9, "rev-vdW-DF2": 2.9, "RPBE": 2.58, "ωB97M-V on a cluster": null}, "agreement": "The slab's 3 methods with dispersion span 0.14 eV, or 5% of r²SCAN+rVV10's value.", "zero_point_term_to_add_eV": {"r²SCAN+rVV10": -0.03}}, {"quantity": "reaction energy", "definition": "The energy of the products apart less that of the surface before the step. It's negative where the step releases energy. The surface after is the lowest of 3 relaxed forms.", "eV": {"r²SCAN+rVV10": 3.04, "CCSD(T) on a cluster": null, "HSE06-D3(BJ)": 2.9, "rev-vdW-DF2": 2.9, "RPBE": 2.58, "ωB97M-V on a cluster": null}, "agreement": "The slab's 3 methods with dispersion agree on the sign, and span 0.14 eV, or 5% of r²SCAN+rVV10's value. RPBE, without dispersion, has the same sign as r²SCAN+rVV10.", "zero_point_term_to_add_eV": {"r²SCAN+rVV10": -0.03}}, {"quantity": "reaction energy before anything leaves", "definition": "The energy of the path's end less that of the surface before the step.", "eV": {"r²SCAN+rVV10": 2.81, "CCSD(T) on a cluster": 3.0, "HSE06-D3(BJ)": 2.78, "rev-vdW-DF2": 2.52, "RPBE": 2.57, "ωB97M-V on a cluster": 2.88}, "agreement": "The slab's 3 methods with dispersion agree on the sign, and span 0.29 eV, or 10% of r²SCAN+rVV10's value. RPBE, without dispersion, has the same sign as r²SCAN+rVV10.", "zero_point_term_to_add_eV": {"r²SCAN+rVV10": 0.0}}, {"quantity": "desorption energy of what leaves", "definition": "The energy of the products apart less that of the path's end. It includes the surface's relaxation afterwards, and no barrier to it was searched for.", "eV": {"r²SCAN+rVV10": 0.22, "CCSD(T) on a cluster": null, "HSE06-D3(BJ)": 0.11, "rev-vdW-DF2": 0.39, "RPBE": 0.01, "ωB97M-V on a cluster": null}, "agreement": "The slab's 3 methods with dispersion agree on the sign, and span 0.28 eV, or 127% of r²SCAN+rVV10's value.", "zero_point_term_to_add_eV": {"r²SCAN+rVV10": -0.03}}], "rate_constants": {"about": "log₁₀ of rates in s⁻¹ over one saddle at one site, by harmonic transition-state theory. Each takes its method's energies, and r²SCAN+rVV10's quantum vibrations of the atoms that the zero-point terms cover, with those under 50 cm⁻¹ raised to that. The spread is that of the methods with dispersion. It isn't the whole error, since tunnelling, other paths, anharmonic motion and the other atoms' entropy are left out. None is given where a barrier is too low for the theory, or from a molecule that the method binds by under 3kT. They haven't been checked against measurements, and aren't rates of growth or etching.", "tables": [{"of": "From the surface before the step over the saddle. The products lie above this saddle, so the whole step can be far slower.", "rates": [{"celsius": 400, "log10_per_second": {"r²SCAN+rVV10": -7.6, "CCSD(T) on a cluster": -8.9, "HSE06-D3(BJ)": -7.3, "rev-vdW-DF2": -5.5, "RPBE": -5.8, "ωB97M-V on a cluster": -8.1}, "spread_in_decades": 3.4}, {"celsius": 600, "log10_per_second": {"r²SCAN+rVV10": -2.7, "CCSD(T) on a cluster": -3.7, "HSE06-D3(BJ)": -2.4, "rev-vdW-DF2": -1.1, "RPBE": -1.3, "ωB97M-V on a cluster": -3.1}, "spread_in_decades": 2.6}, {"celsius": 800, "log10_per_second": {"r²SCAN+rVV10": 0.4, "CCSD(T) on a cluster": -0.4, "HSE06-D3(BJ)": 0.6, "rev-vdW-DF2": 1.7, "RPBE": 1.6, "ωB97M-V on a cluster": 0.1}, "spread_in_decades": 2.1}, {"celsius": 1000, "log10_per_second": {"r²SCAN+rVV10": 2.5, "CCSD(T) on a cluster": 1.8, "HSE06-D3(BJ)": 2.7, "rev-vdW-DF2": 3.6, "RPBE": 3.5, "ωB97M-V on a cluster": 2.2}, "spread_in_decades": 1.8}]}]}, "notes": ["CCSD(T) on a cluster gave no energy for the surface after the step. A closed shell or a doublet on the cluster can't stand for the slab's spin.", "ωB97M-V on a cluster gave no energy for the surface after the step. A closed shell or a doublet on the cluster can't stand for the slab's spin."], "states": {"about": "All of these are r²SCAN+rVV10's, unless a key names another method. An atom's number is its place in the cell, and a bonded neighbour is any atom within about 1.3 times the sum of the covalent radii, which at a saddle can be a mere contact. Energies count from the surface before the step, with any arriving gas far away. An imaginary wavenumber is from DFT's curvature along a direction that the optimiser's model gave, so its size is a lower limit. Stiff vibrations are the harmonic ones above 1300 cm⁻¹, of the atoms around the reacting bonds alone. Bader's charges are left out where their basins were doubtful, and on a slab with covalent bonds between like atoms, where their signs can mislead. Löwdin's are on another scale, and are too positive by the electrons that their orbitals miss, as their mean shows. Atoms' moments are Hirshfeld's. A slab's gap and edges are those of the whole thin slab at its k-points, surface states and underside included, so they aren't the material's own. Those points omit Γ, so they can overstate even the slab's gap, and serve only to compare states. Where a molecule has no bound empty level, its LUMO is a state of its box. The dipole is the whole cell's, and is positive where its positive end is on top.", "in_order": [{"state": "the surface before the step", "is": "a minimum", "energy_eV": 0.0, "lengths_Å": {"F83–H84": 2.96, "Ge8–H84": 1.54, "Si5–F83": 1.62}, "stiff_vibrations_per_cm": [2071, 2147, 2148, 2154, 2158], "bonded_neighbours_Å": {"Si5": "F83 1.62, Si3 2.35, Si2 2.35, Si17 2.35", "Ge8": "H84 1.54, Si11 2.38, Si10 2.38, Si20 2.39", "F83": "Si5 1.62", "H84": "Ge8 1.54"}, "loewdin_charges_e": {"Si5": 0.69, "Ge8": 0.02, "F83": -0.48, "H84": -0.01, "mean of all atoms": 0.04}, "gap_eV": {"r²SCAN+rVV10": 2.07, "HSE06-D3(BJ)": 2.5}, "band_edges_from_the_vacuum_eV": {"r²SCAN+rVV10": {"highest_filled": -5.43, "lowest_empty": -3.36}, "HSE06-D3(BJ)": {"highest_filled": -5.66, "lowest_empty": -3.16}}, "dipole_e_Å": -0.1}, {"state": "the path's start", "is": "a minimum", "energy_eV": 0.0, "lengths_Å": {"F83–H84": 2.96, "Ge8–H84": 1.54, "Si5–F83": 1.62}}, {"state": "the saddle", "is": "a saddle", "energy_eV": 2.83, "lengths_Å": {"F83–H84": 0.96, "Ge8–H84": 3.12, "Si5–F83": 2.07}, "angles_deg": {"Ge8–H84–F83": 110, "Si5–F83–H84": 117}, "imaginary_wavenumber_per_cm": 293, "stiff_vibrations_per_cm": [2120, 2123, 2161, 2164, 3281], "bonded_neighbours_Å": {"Si5": "F83 2.07, Si17 2.32, Si3 2.33, Si2 2.33", "Ge8": "Si11 2.41, Si10 2.42, Si20 2.42", "F83": "H84 0.96, Si5 2.07", "H84": "F83 0.96"}, "loewdin_charges_e": {"Si5": 0.4, "Ge8": -0.31, "F83": -0.34, "H84": 0.49, "mean of all atoms": 0.04}, "gap_eV": {"r²SCAN+rVV10": 1.23, "HSE06-D3(BJ)": 1.6}, "dipole_e_Å": 0.02}, {"state": "the path's end", "is": "a minimum", "energy_eV": 2.81, "lengths_Å": {"F83–H84": 0.99, "Ge8–H84": 3.4, "Si5–F83": 2.02}, "stiff_vibrations_per_cm": [2119, 2122, 2159, 2163, 2667], "bonded_neighbours_Å": {"Si5": "F83 2.02, Si17 2.32, Si3 2.33, Si2 2.34", "Ge8": "Si11 2.41, Si10 2.42, Si20 2.43", "F83": "H84 0.99, Si5 2.02", "H84": "F83 0.99"}, "loewdin_charges_e": {"Si5": 0.42, "Ge8": -0.28, "F83": -0.35, "H84": 0.46, "mean of all atoms": 0.04}, "gap_eV": {"r²SCAN+rVV10": 1.28, "HSE06-D3(BJ)": 1.66}, "dipole_e_Å": 0.02}, {"state": "the surface after the step", "is": "a minimum", "stiff_vibrations_per_cm": [2148, 2150, 2153, 2158], "bonded_neighbours_Å": {"Si5": "Si17 2.33, Si2 2.33, Si3 2.33", "Ge8": "Si11 2.37, Si10 2.37, Si20 2.37"}, "loewdin_charges_e": {"Si5": 0.02, "Ge8": -0.06, "mean of all atoms": 0.04}, "moments_muB": {"cell": 0.0, "Si5": -0.56, "Ge8": 0.53}, "gap_eV": {"r²SCAN+rVV10": 1.03, "HSE06-D3(BJ)": 1.41}, "band_edges_from_the_vacuum_eV": {"r²SCAN+rVV10": {"highest_filled": -5.07, "lowest_empty": -4.04}, "HSE06-D3(BJ)": {"highest_filled": -5.25, "lowest_empty": -3.83}}, "dipole_e_Å": -0.03}, {"state": "the leaving gas", "is": "a molecule of HF", "lengths_Å": {"F83–H84": 0.92}, "stiff_vibrations_per_cm": [4093], "bonded_neighbours_Å": {"F83": "H84 0.92", "H84": "F83 0.92"}, "loewdin_charges_e": {"F83": -0.46, "H84": 0.53, "mean of all atoms": 0.04}, "homo_lumo_gap_eV": {"r²SCAN+rVV10": 9.74, "HSE06-D3(BJ)": 10.74}}]}, "structures": {"about": "Positions in Å of the reacting groups and the atoms that hold them, with the vacuum along +z. The slab is periodic in its plane, so two bonded atoms may be printed a cell apart. The minima and saddles are r²SCAN+rVV10's.", "the path's start": "Si2 3.84 1.36 14.89; Si3 7.70 1.36 14.88; Si5 5.77 2.70 14.86; Ge8 3.85 6.81 14.91; Si10 1.90 8.17 14.89; Si11 5.80 8.17 14.90; Si17 5.77 4.08 12.96; Si20 3.84 5.43 12.97; F83 5.77 3.66 16.17; H84 3.84 5.91 16.16", "the saddle": "Si2 3.81 1.38 14.89; Si3 7.72 1.35 14.85; Si5 5.78 2.60 14.60; Ge8 3.86 6.54 15.25; Si10 2.01 8.07 14.92; Si11 5.66 8.11 14.87; Si17 5.73 4.15 12.88; Si20 3.82 5.52 13.05; F83 5.96 3.85 16.25; H84 6.26 4.74 16.08", "the path's end": "Si2 3.84 1.41 14.91; Si3 7.73 1.35 14.85; Si5 5.81 2.64 14.62; Ge8 3.83 6.53 15.26; Si10 2.00 8.08 14.92; Si11 5.64 8.09 14.89; Si17 5.72 4.15 12.86; Si20 3.82 5.52 13.05; F83 6.11 3.93 16.15; H84 6.64 4.75 15.99"}, "notes_on_the_results": {"doubts": ["At the saddle none of the step's own bonds is clearly forming or breaking: each is either well beyond a bond's length or little changed by the unstable mode, in which H84 moves most. So it's either a very loose saddle or that of another motion on the way, such as a group's turning. Values that rest on it are this path's, and a better path may lie lower."]}, "run_times": ["relaxations with the learned potential PET-MAD and D3(BJ) (84 atoms): 33 s on 8 vCPUs (AMD EPYC).", "search for the step's paths with the learned potential PET-MAD and D3(BJ) (84 atoms): 2,117 s on 16 vCPUs (AMD EPYC).", "r²SCAN+rVV10 relaxation in our DFT code, with the learned potential PET-MAD choosing the steps, 7 runs (82 to 84 atoms): 62 to 473 s each on 16 vCPUs (AMD EPYC, Intel Xeon).", "r²SCAN+rVV10 single point in our DFT code, with a search for lower electronic states, 11 runs (82 to 84 atoms): 53 to 598 s each on 16 vCPUs (AMD EPYC, AMD EPYC 9755, Intel Xeon, Intel Xeon Platinum 8375C).", "r²SCAN+rVV10 search for saddles and their ends in our DFT code, with the learned potential PET-MAD choosing the steps (84 atoms): 5,771 s on 16 vCPUs (AMD EPYC).", "r²SCAN+rVV10 relaxation of a molecule in our DFT code, with the learned potential PET-MAD choosing the steps (2 atoms): 34 s on 8 vCPUs (Intel Xeon).", "r²SCAN+rVV10 single point of a molecule in our DFT code, with a search for lower electronic states (2 atoms): 22 s on 8 vCPUs (AMD EPYC 9755).", "rev-vdW-DF2 single point of a molecule in our DFT code, with a search for lower electronic states (2 atoms): 19 s on 8 vCPUs (Intel Xeon).", "RPBE single point of a molecule in our DFT code, with a search for lower electronic states (2 atoms): 12 s on 8 vCPUs (Intel Xeon).", "HSE06-D3(BJ) single point of a molecule in our DFT code, with a search for lower electronic states (2 atoms): 20 s on 8 vCPUs (Intel Xeon).", "rev-vdW-DF2 single point in our DFT code, with a search for lower electronic states (84 atoms): 85 s on 16 vCPUs (AMD EPYC 9755).", "RPBE single point in our DFT code, with a search for lower electronic states (84 atoms): 38 s on 16 vCPUs (AMD EPYC).", "HSE06-D3(BJ) single point in our DFT code, with a search for lower electronic states (84 atoms): 21 s on one H100.", "rev-vdW-DF2 single points on 3 structures in our DFT code, with a search for lower electronic states (84 atoms): 175 s on 16 vCPUs (AMD EPYC).", "RPBE single points on 3 structures in our DFT code, with a search for lower electronic states (84 atoms): 210 s on 16 vCPUs (AMD EPYC 9755).", "HSE06-D3(BJ) single points on 3 structures in our DFT code, with a search for lower electronic states (84 atoms): 47 s on one H100.", "r²SCAN+rVV10 force constants by finite differences in our DFT code, 4 runs (82 to 84 atoms): 882 to 4,735 s each on 16 vCPUs (AMD EPYC, AMD EPYC 9755, Intel Xeon).", "r²SCAN+rVV10 force constants by finite differences in our DFT code (2 atoms): 29 s on 8 vCPUs (AMD EPYC).", "single points of a molecule or a capped cluster in HSE06-D3(BJ), ωB97M-V, r²SCAN+rVV10, in a triple-zeta basis, in our DFT code, 4 runs (2 to 26 atoms): 4 to 50 s each on 8 vCPUs (AMD EPYC 9755).", "CCSD(T) of a molecule or a capped cluster in a triple-zeta basis, with MP2 in a quadruple-zeta one, in our DFT code, 3 runs (26 atoms): 99 to 266 s each on 32 vCPUs (AMD EPYC, Intel Xeon).", "CCSD(T) of a molecule or a capped cluster in a triple-zeta basis, with MP2 in a quadruple-zeta one, in our DFT code (2 atoms): 3 s on 8 vCPUs (AMD EPYC 9755)."]}